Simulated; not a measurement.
{"formula": "Ga4BiAs3", "space_group": "Amm2", "property": "electric field gradients and quadrupole couplings", "method": {"name": "r²SCAN+rVV10", "program": "dft", "known_error": "In our tests on 74 crystals, 83 quadrupole couplings of various elements lay typically 10% from the measured ones, and within 25% four times in five, though small ones can be far off."}, "notes": ["The gradients are for atoms at rest. Vzz is the tensor's principal value of largest size. A coupling is the size of eQVzz/h, for the isotope's tabulated quadrupole moment Q (Stone, IAEA, INDC(NDS)-0833, 2021, and for Bi arXiv:2503.19488). A site's number counts its element's sites in the structure's order. The gradients are calculated with harder PAW data than usual, which can change the gradients at elements other than Bi by about a tenth.", "Spin–orbit coupling is left out, which can move the gradients at and beside Bi. In our tests it moved some heavy elements' by next to nothing, and Bi's in Bi₂Se₃ by over half."], "caution": "The crystal's structure or ground state is in some doubt; see the notes after the results.", "values": {"sites": {"Ga1": {"Vzz_1e21_V_per_m2": -0.56, "asymmetry": 0.26, "isotope": "69Ga", "quadrupole_coupling_size_MHz": 2.31, "highest_NQR_line_MHz": 1.17}, "Ga2": {"Vzz_1e21_V_per_m2": 0.54, "asymmetry": 0.65, "isotope": "69Ga", "quadrupole_coupling_size_MHz": 2.24, "highest_NQR_line_MHz": 1.2}, "Ga3": {"Vzz_1e21_V_per_m2": -0.14, "asymmetry": 0.59, "isotope": "69Ga", "quadrupole_coupling_size_MHz": 0.558, "highest_NQR_line_MHz": 0.295}, "Bi": {"Vzz_1e21_V_per_m2": -8.7, "asymmetry": 0.09, "Vzz_axis": "along a", "isotope": "209Bi", "quadrupole_coupling_size_MHz": 88.8, "highest_NQR_line_MHz": 14.8}, "As1": {"Vzz_1e21_V_per_m2": -3.06, "asymmetry": 0.11, "isotope": "75As", "quadrupole_coupling_size_MHz": 23.0, "highest_NQR_line_MHz": 11.5}, "As2": {"Vzz_1e21_V_per_m2": -3.68, "asymmetry": 0.61, "isotope": "75As", "quadrupole_coupling_size_MHz": 27.6, "highest_NQR_line_MHz": 14.7}}}, "structure": {"cell": {"a": 4.104, "b": 8.231, "c": 11.665}, "sites": [["Ga", "2a", 0, 0, 0], ["Ga", "2a", 0, 0, 0.4841], ["Ga", "4e", 0.5, 0.2371, 0.2298], ["Bi", "2b", 0.5, 0, 0.8603], ["As", "2b", 0.5, 0, 0.3599], ["As", "4d", 0, 0.2495, 0.6109]], "relaxed_in": "r²SCAN+rVV10", "starting_structure": "a calculated one from the Alexandria database"}, "ground_state": {"method": "r²SCAN+rVV10", "program": "dft", "energy_above_hull_meV_per_atom": 61, "magnetic_order": "none"}, "notes_on_the_results": {"notes": ["By Löwdin's projections, Bi's p orbital along the axis of Vzz holds 1.12 electrons, and the two across it 1.10 each on average. These counts move charge from anions to cations, so they compare only between sites with like neighbours, and to about 0.03 electron. In our tests an imbalance of under 0.2 electron followed the gradient poorly.", "At Ga1, Ga2, Ga3, As1 and As2, a coarser mesh of k-points may change the gradient by up to a quarter, or by 0.04 × 10²¹ V/m² where it is small.", "The remaining notes are on the crystal's structure and ground state.", "The ground state's bands, in r²SCAN+rVV10, touch or overlap only slightly, and that functional can close a real gap."]}, "run_times": {"this_property": ["r²SCAN+rVV10 single point with electric field gradients, 2 runs (8 atoms, 800 eV cutoff): 52 s (960 k-points) and 91 s (2,000 k-points) on 16 vCPUs (AMD EPYC).", "r²SCAN+rVV10 single point (8 atoms, 432 k-points): 29 s on 4 vCPUs (AMD EPYC).", "Together these used 40 vCPU-minutes."]}}